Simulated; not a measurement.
{"formula": "Ag2PuI6", "space_group": "R3", "property": "electric field gradients and quadrupole couplings", "method": {"name": "r²SCAN+rVV10", "program": "dft", "known_error": "In our tests on 74 crystals, none a known magnet or with a U, 83 quadrupole couplings lay typically 10% from the measured ones, but small ones can be far off, and in four salts with nearly degenerate d orbitals Fe's Mössbauer splittings were mostly 1.6 to 3 times too large."}, "notes": ["The gradients are for atoms at rest. Vzz is the tensor's principal value of largest size. A coupling is the size of eQVzz/h, for the isotope's tabulated quadrupole moment Q (Stone, IAEA, INDC(NDS)-0833, 2021). A site's number counts its element's sites in the structure's order.", "Spin–orbit coupling is left out, which can move the gradients at and beside Pu and I. In our tests it moved some heavy elements' by next to nothing, and Bi's in Bi₂Se₃ by over half.", "The gradients are those of the magnetic state, whose order, uneven filling of the orbitals or slight distortion can give a site a gradient or an asymmetry that the structure's symmetry forbids. Where it makes a site's atoms differ, the largest is given. An NQR line leaves out the hyperfine field of that order, which would split it.", "The remaining notes are on the crystal's structure and ground state.", "A partly filled 5f shell has several states in r²SCAN, and a calculation can end in one that is up to 0.1 eV per atom above the lowest, with another gap and another ranking of the magnetic orders.", "r²SCAN puts the filled 5f levels of plutonium too high and the empty ones too low, so the real gap may be much wider than r²SCAN's, as it was by 1.5 to 2 eV in our tests of three dioxides.", "The ground state's two gaps alone don't show whether spin–orbit coupling has inverted the bands.", "r²SCAN+rVV10 can choose the wrong magnetic order, or give one to a crystal that really has none."], "caution": "Some of these results are doubtful; see the notes after them.", "values": {"sites": {"Ag1": {"Vzz_1e21_V_per_m2": 0.47, "asymmetry": 0.0}, "Ag2": {"Vzz_1e21_V_per_m2": 0.65, "asymmetry": 0.0}, "Pu": {"Vzz_1e21_V_per_m2": null}, "I1": {"Vzz_1e21_V_per_m2": -15.7, "asymmetry": 0.99, "isotope": "127I", "quadrupole_coupling_size_MHz": 262, "highest_NQR_line_MHz": 69.3}, "I2": {"Vzz_1e21_V_per_m2": -20.5, "asymmetry": 0.85, "Vzz_axis": "at 74° to its shortest bond (to Ag)", "isotope": "127I", "quadrupole_coupling_size_MHz": 341, "highest_NQR_line_MHz": 92.5}}}, "structure": {"cell": {"a": 7.278, "c": 21.108}, "sites": [["Ag", "3a", 0, 0, 0], ["Ag", "3a", 0, 0, 0.1635], ["Pu", "3a", 0, 0, 0.333], ["I", "9b", -0.006, 0.6541, 0.0843], ["I", "9b", -0.0021, 0.3368, 0.915]], "relaxed_in": "r²SCAN+rVV10", "starting_structure": "a calculated one from the Alexandria database"}, "ground_state": {"method": "r²SCAN+rVV10", "program": "dft", "energy_above_hull_meV_per_atom": 19, "magnetic_order": "ferromagnetic", "kind_of_order_is_decided_in_this_method": false}, "notes_on_the_results": {"notes": ["In 10²¹ V/m², Vzz comes out as −15.9 (asymmetry 0.00) at Pu. That isn't given as a value, since the f shell may be partly filled, and this calculation can't be relied on for which of its orbitals are filled.", "By Löwdin's projections, I1's p orbital along the axis of Vzz holds 1.81 electrons, and the two across it 1.72 each on average; I2's p orbital along the axis of Vzz holds 1.82 electrons, and the two across it 1.70 each on average. These counts move charge from anions to cations, so they compare only between sites with like neighbours, and to about 0.03 electron. In our tests an imbalance of under 0.2 electron followed the gradient poorly.", "Where the asymmetry is near 1, Vzz's sign and axis say little.", "The remaining notes are on the crystal's structure and ground state.", "The crystal's relaxation moved far from the starting structure.", "The crystal's strongest bonds, judged by their lengths, formed layers before its relaxation, and now form a three-dimensional network.", "The ground state's moments on plutonium are the spins alone, without the orbital moments that spin–orbit coupling brings. The real moments on plutonium, and their order, may be quite different, or they may vanish.", "The magnetic order is undecided, since the lowest states are too close to rank with confidence."]}, "run_times": {"this_property": ["r²SCAN+rVV10 single point with electric field gradients, 2 runs (9 atoms, spin-polarised): 3.5 min (675 k-points) and 9.0 min (11×11×11 k-mesh) on 16 vCPUs (Intel Xeon).", "r²SCAN+rVV10 single point (9 atoms, 400 k-points, spin-polarised): 2.6 min on 16 vCPUs (Intel Xeon).", "Together these used 4.0 vCPU-hours."]}}